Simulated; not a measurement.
{"material": "A free film of polar orthorhombic (Pca2₁) ZrO2 with (111) faces, 5 layers of cations thick, at -3% biaxial strain, bare", "series": ["A free film of polar orthorhombic (Pca2₁) ZrO2 with (111) faces, 5 layers of cations thick, bare. What changes is the strain.", "A free film of a compound in the phase polar orthorhombic (Pca2₁) with (111) faces, 5 layers of cations thick, at -3% biaxial strain, bare. What changes is the compound.", "A free film of ZrO2 with faces that come from the fluorite cube's {111}, 5 layers of cations thick, at -3% biaxial strain, bare. What changes is the phase and its face.", "A free film of polar orthorhombic (Pca2₁) ZrO2 with (111) faces, 5 layers of cations thick, at -3% biaxial strain. What changes is what cancels the polarisation's bound charge."], "method": "Plane-wave PAW DFT in VASP 6.6.1, with static nuclei and a 600 eV cutoff, on a neutral periodic film of Zr20O40 with 14 Å of vacuum and a dipole correction. It was cut from the crystal's r²SCAN+rVV10 structure (indexed on a cell of 5.273, 5.062 and 5.085 Å at 90.0°, 90.0° and 90.0°), with a face of 6.960 × 7.090 Å at 60.8°. Energies are on a 1×2 k-mesh that is shifted off Γ. Levels are on a 2×2 one with Γ, which can miss a band's edge, and so are HSE06's energies, as differences from r²SCAN+rVV10's. One-shot HSE06 is HSE06's energy and levels on r²SCAN+rVV10's orbitals, without self-consistency. There is no vibrational energy, substrate or electrode. The learned potential PET-MAD, with an electrostatic term of ours, relaxed 514 arrangements of a face on 1 cut between the layers of cations, with the inside held, and then 29 whole films. It also relaxed 6 starts made from the forms that like films take at another thickness or strain, in a smaller cell or in a like compound. With steps from PET-MAD, r²SCAN+rVV10 relaxed 5 structures, and this is the lowest. The others ended +0.00, +0.01, +0.01 and +0.01 eV from it. One that only DFT keeps may have little or no barrier against leaving its phase. No larger cell was searched, and no other phase unless this film or a like one fell into it. Every atom was free, with no symmetry. The other functionals' values are single points on that structure and on its crystal's. By our own marks, a film keeps its phase if at most a twentieth of its middle layers' bonds break, as few are new, and as vectors they lie within 0.35 Å of the crystal's on average. A bond that moves by over 1.2 Å counts as broken.", "known_errors": ["r²SCAN+rVV10's bare surface energies, as means over Wulff shapes, against 17 measured on oxides, nearly all by calorimetry on powders: 28% off on average (our mark is 25%), and 7 are too large in size; the changes between them are 79% off (mark 50%), and 37 of 49 go the right way. This missed our marks. The measurements disagree too: monoclinic ZrO2 has 3.45 J/m² by its heat of solution (Radha et al., 2009), and 1.93 by that of adsorbing water (Drazin and Castro, 2015).", "r²SCAN+rVV10's shifts of the outer atoms, against 18 from diffraction on TiO2, Al2O3, MgO and ZnO: 64% off on average (our mark is 40%), and 12 are too large in size; 16 of 18 have the right sign. This missed our marks.", "The crystals' ionisation energies in HSE06, one-shot or self-consistent, against 9 from photoemission on oxides and GaN: 7% off on average (our mark is 10%), and 3 are too large in size; the changes between them are 71% off (mark 50%), and 24 of 27 go the right way. This missed our marks.", "A search with twice the effort, from another seed, found a lower form, by over 0.02 J/m², in 0 of 40 bare films that keep their phase. The largest gain was 0.00 J/m², or 0% of their mean surface energy.", "The records give the forms so found, but a film with no such start may have missed as much.", "In PBEsol, Quantum ESPRESSO's energies for each area differ from VASP's by 1.1% on average, in 82 of our bare films.", "On average over the 319 of our bare ZrO2 films that had both, one-shot HSE06 differs from self-consistent HSE06 by 0.2% in the energy for each area, +0.05 eV (+0.6%) in the ionisation energy and +0.12 eV (+2.4%) in the gap."], "doubts": ["Some of these results are doubtful; see the notes after them."], "thickness_at_the_crystal's_density_nm": 1.52, "r²SCAN+rVV10_phase": "Of the 53 bonds that its middle has as cut, it has broken 0, and it has made 6 new. As vectors they lie 0.50 Å from the crystal's. The coordination there is 7.0. So it has left its phase, as it was cut. Of the compound's crystals that we calculated, each turned and strained to fit, the nearest to its middle is tetragonal (P4₂/nmc), with the atoms a root-mean-square 0.04 Å off, and the next is cubic P-43m (the rhombohedral R3m phase before any strain), at 0.15 Å.", "energies": {"about": "The film's energy over that of its crystal under the same strain, for the area of its two faces, so it's their mean.", "excess_energy_J_per_m2": {"r²SCAN+rVV10": 1.212, "r²SCAN": 0.981, "PBEsol": 0.969, "LDA": 1.197, "one-shot HSE06": 0.927, "spread_as_percent_of_the_main_value": 24}, "the_compound's_usual_phase": "monoclinic (P2₁/c)", "the_film's_energy_over_that_phase's_crystal_meV_per_cation": {"r²SCAN+rVV10": 440.0, "r²SCAN": 404.2, "PBEsol": 374.7, "LDA": 389.1, "one-shot HSE06": 385.7}, "its_own_crystal's_part_of_that_meV_per_cation": {"r²SCAN+rVV10": 114.3, "r²SCAN": 140.7, "PBEsol": 114.4, "LDA": 67.5, "one-shot HSE06": 136.6}}, "r²SCAN+rVV10_stress": {"about": "The film's stress beyond its crystal's, as the mean of its two faces. It's positive where a face would shrink, and x is along the cell's first axis.", "excess_stress_N_per_m": {"xx": 7.93, "yy": 12.22, "xy": 0.69}, "the_crystal's_own_GPa": {"xx": -12.32, "yy": -14.2, "xy": -1.09}}, "r²SCAN+rVV10_polarisation": {"the_crystal's_bound_charge_by_formal_charges": "1.03 e on each face of the cell (38 μC/cm²), positive on the bottom"}, "levels_eV": {"the_top's_vacuum_over_the_bottom's": {"r²SCAN+rVV10": 0.0, "r²SCAN": 0.0, "PBEsol": 0.0, "LDA": 0.0}, "about_the_edges": "Against the vacuum beside each face. The film's own edges are its last filled and first empty levels, wherever in the film they lie.", "the_film's_own_edges": {"r²SCAN+rVV10": {"top": {"ionisation_energy": 7.44, "electron_affinity": 3.09}, "bottom": {"ionisation_energy": 7.44, "electron_affinity": 3.09}, "gap": 4.35}, "one-shot HSE06": {"top": {"ionisation_energy": 8.18, "electron_affinity": 2.6}, "bottom": {"ionisation_energy": 8.18, "electron_affinity": 2.6}, "gap": 5.58}}}, "r²SCAN+rVV10_structure": {"about": "Coordinations are Hoppe's effective ones, with their weighted bond lengths. An anion's charge is Bader's, with its hydrogens'. A face's anions are those down to 1.2 Å under its outer layer of cations.", "space_group_within_0.05_A": "P2_1/m", "its_cut_leaves_two_like_faces": false, "the_crystal": {"coordination": 6.7, "bond_A": 2.125, "bader_charge_e": 2.67, "anions": ["4 O on 3 cations at 2.10 Å, -1.33 e", "4 O on 4 cations at 2.17 Å, -1.34 e"]}, "layers_of_cations_from_the_top": {"coordination": [6.5, 7.2, 7.0, 7.2, 6.5], "bond_A": [2.165, 2.159, 2.156, 2.159, 2.165], "bader_charge_e": [2.68, 2.69, 2.69, 2.69, 2.68]}, "spacings_between_them_A": [2.998, 3.054, 3.054, 2.998], "their_changes_from_the_crystal's_percent": [-1.5, 0.4, 0.4, -1.5], "each_face's_anions_and_any_foreign_ones_inside": {"top": ["4 O on 3 cations at 2.20 Å, -1.34 e", "4 O on 4 cations at 2.19 Å, -1.34 e"], "bottom": ["4 O on 3 cations at 2.20 Å, -1.34 e", "4 O on 4 cations at 2.19 Å, -1.34 e"]}, "cell_A": [[6.96, 0.0, 0.0], [3.464, 6.186, 0.0], [0.0, 0.0, 27.9]], "fractional_positions": {"O": "0.4418 0.0551 0.7489; 0.9417 0.0551 0.7489; 0.4202 0.5964 0.7441; 0.9202 0.5964 0.7441; 0.7750 0.3863 0.6931; 0.2751 0.3863 0.6931; 0.2523 0.9329 0.6851; 0.7523 0.9329 0.6851; 0.1102 0.7159 0.6413; 0.6102 0.7159 0.6413; 0.0836 0.2687 0.6337; 0.5836 0.2687 0.6337; 0.4413 0.0535 0.5864; 0.9413 0.0535 0.5864; 0.9147 0.6064 0.5771; 0.4147 0.6064 0.5771; 0.7752 0.3844 0.5325; 0.2752 0.3844 0.5325; 0.7462 0.9425 0.5230; 0.2462 0.9425 0.5230; 0.1058 0.7232 0.4769; 0.6058 0.7232 0.4769; 0.5767 0.2813 0.4674; 0.0767 0.2813 0.4674; 0.9372 0.0592 0.4229; 0.4372 0.0592 0.4229; 0.9108 0.6120 0.4136; 0.4108 0.6120 0.4136; 0.2684 0.3968 0.3662; 0.7684 0.3969 0.3662; 0.2419 0.9495 0.3587; 0.7419 0.9495 0.3587; 0.5998 0.7324 0.3149; 0.0998 0.7324 0.3149; 0.5770 0.2789 0.3069; 0.0771 0.2789 0.3069; 0.9318 0.0690 0.2559; 0.4318 0.0690 0.2559; 0.9105 0.6101 0.2511; 0.4105 0.6101 0.2511", "Zr": "0.0959 0.7456 0.7176; 0.5959 0.7456 0.7176; 0.5988 0.2370 0.7163; 0.0988 0.2370 0.7163; 0.2626 0.9106 0.6102; 0.7626 0.9106 0.6102; 0.7624 0.4118 0.6087; 0.2624 0.4118 0.6087; 0.4257 0.5828 0.5015; 0.9257 0.5828 0.5015; 0.4262 0.0830 0.4985; 0.9262 0.0830 0.4985; 0.0897 0.2539 0.3913; 0.5897 0.2539 0.3913; 0.0895 0.7550 0.3898; 0.5895 0.7550 0.3898; 0.7532 0.4281 0.2837; 0.2532 0.4281 0.2837; 0.7563 0.9196 0.2824; 0.2563 0.9196 0.2824"}}, "notes_on_the_results": {"doubts": ["This film has left the phase that it was cut from, so its values are those of what it became, and its energy for each area isn't that phase's surface energy. "]}, "run_times": ["a crystal's r²SCAN+rVV10 relaxation in VASP, with steps from PET-MAD, 10 runs (12 to 24 atoms): 274 to 1,537 s each on 16 vCPUs (AMD EPYC, Intel Xeon).", "a crystal's r²SCAN+rVV10 relaxation in VASP, with steps from PET-MAD, 3 runs (12 atoms): 330 to 791 s each on 8 vCPUs (AMD EPYC, Intel Xeon).", "a search of the faces with the learned potential PET-MAD, 2 runs (60 atoms): 356 to 537 s each on 16 vCPUs (AMD EPYC, Intel Xeon).", "a film's r²SCAN+rVV10 relaxation in VASP, with steps from PET-MAD, 8 runs (60 atoms): 716 to 2,258 s each on 16 vCPUs (AMD EPYC, Intel Xeon).", "relaxations with the learned potential PET-MAD (60 atoms): 180 s on 8 vCPUs (AMD EPYC).", "a film's single points in VASP, in r²SCAN+rVV10, r²SCAN, PBEsol and the LDA, with Bader's charges by critic2 (60 atoms): 1,164 s on 16 vCPUs (AMD EPYC).", "a film's one-shot HSE06 single point in VASP, after one in r²SCAN+rVV10 (60 atoms): 1,436 s on 16 vCPUs (AMD EPYC).", "a crystal's single points in VASP, in r²SCAN+rVV10, r²SCAN, PBEsol and the LDA, with Bader's charges by critic2, 2 runs (12 atoms): 209 to 274 s each on 8 vCPUs (AMD EPYC, Intel Xeon).", "a crystal's one-shot HSE06 single point in VASP, after one in r²SCAN+rVV10, 4 runs (12 atoms): 170 to 297 s each on 8 vCPUs (AMD EPYC).", "a crystal's single points in VASP, in r²SCAN+rVV10, r²SCAN, PBEsol and the LDA, with Bader's charges by critic2, 2 runs (12 atoms): 179 to 240 s each on 16 vCPUs (AMD EPYC)."]}